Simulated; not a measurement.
{"formula": "Sr6N3H2Cl", "space_group": "P-3m1", "property": "orbital make-up of the electronic states", "method": {"name": "r²SCAN, with Löwdin's projections of the states", "program": "our DFT code", "known_error": "In our tests on 61 crystals, our DFT code and VASP agreed within 0.05 eV on a centre and 1 point on a share nine times in ten, but another choice of orbitals often changes a share by 10 to 60% of itself, and typically moves a centre by 0.1 eV, or by 0.3 for an early metal's d and 0.7 for a metal's p."}, "notes": ["Our DFT code projects the states on free atoms' orbitals, made orthogonal by Löwdin's method, and our own script averages over energy, so counts and shares are approximate.", "A shell's centre is the mean energy of the middle 80% of its filled states, over all its element's atoms, and its marks are the means around their 10% and 90% points. Its count includes its share of the bonds, so a formally empty shell has one too.", "What a shell has below the lowest energy that is counted, as in the 2s bands of N, O and F, is left out, so its count can be short.", "Energies are from the valence-band top, and states are counted down to −12 eV. A shell may have gaps between its marks, so its centre is a mean and needn't be a level. Weight in a distant band can pull a mark far out, and the centre too.", "The shares of the highest filled and the lowest empty state are means over any states that are degenerate with them. Those within 0.3 eV can differ, since a flatter band nearby can outweigh that state.", "The rest of the states lies in shells that aren't named, such as most elements' outer s, or in no orbital, as between the atoms. Most metals' empty p shells aren't projected on, so their neighbours' counts and shares take in part of that weight.", "The empty d shell of Sr is projected on for the shares, and not for the counts.", "The d shell of Sr is wide enough to take in part of the neighbours' states, so its weight in the filled states can be too high.", "The remaining notes are on the crystal's structure and ground state.", "The gap in r²SCAN is typically 20 to 30% too narrow, by our tests."], "values": {"filled_shells": {"N 2p": {"electrons_per_atom": 4.9, "centre_eV": -0.31, "lower_mark_eV": -0.8, "upper_mark_eV": 0.0}, "H 1s": {"electrons_per_atom": 1.6, "centre_eV": -3.03, "lower_mark_eV": -3.6, "upper_mark_eV": -2.1}, "Cl 3p": {"electrons_per_atom": 5.7, "centre_eV": -4.85, "lower_mark_eV": -5.4, "upper_mark_eV": -4.2}}, "shares_within_0.3_eV_of_the_valence_band_top_percent": {"N 2p": 74, "Sr 4d": 20, "H 1s": 1, "the rest": 5}, "shares_within_0.3_eV_of_the_conduction_band_bottom_percent": {"Sr 4d": 81, "N 2p": 3, "the rest": 15}, "shares_of_the_highest_filled_state_percent": {"N 2p": 76, "Sr 4d": 21, "Cl 3p": 1, "the rest": 3}, "shares_of_the_lowest_empty_state_percent": {"Sr 4d": 78, "N 2p": 2, "the rest": 20}}, "structure": {"cell": {"a": 3.835, "c": 19.656}, "sites": [["Sr", "2c", 0, 0, 0.2507], ["Sr", "2d", "1/3", "2/3", 0.0688], ["Sr", "2d", "1/3", "2/3", 0.6117], ["N", "1a", 0, 0, 0], ["N", "2d", "1/3", "2/3", 0.3197], ["H", "2d", "1/3", "2/3", 0.8402], ["Cl", "1b", 0, 0, 0.5]], "relaxed_in": "r²SCAN", "starting_structure": "a calculated one, made by putting other elements into a structure from the Materials Project or the Crystallography Open Database and relaxing it with the learned potential PET-OMat"}, "ground_state": {"method": "r²SCAN", "program": "our DFT code", "energy_above_hull_meV_per_atom": 2, "magnetic_order": "none"}, "repeats": [{"of": "the analysis of the shells", "report": ["Our own script projected VASP's r²SCAN states of our DFT code's structure on free atoms' orbitals, made orthogonal by Löwdin's method, so counts and shares are approximate.", "Filled states per atom, of the shells that this analysis covers, with their centre, and in brackets their mean energies around the 10% and the 90% mark: N 2p, 4.9 electrons at −0.31 eV (−0.83 to −0.04); H 1s, 1.6 electrons at −3.02 eV (−3.56 to −2.10); Cl 3p, 5.8 electrons at −4.84 eV (−5.36 to −4.20).", "Energies are from the valence-band top, and states are counted down to −12 eV. A shell may have gaps between its marks, and a little weight in a distant band can pull either one far out."]}, {"of": "the analysis of the band edges", "report": ["Our own script projected VASP's r²SCAN states of our DFT code's structure on free atoms' orbitals, made orthogonal by Löwdin's method, so counts and shares are approximate.", "States within 0.3 eV of the valence-band top: 75% N 2p, 20% Sr 4d, 1% H 1s and 4% in other orbitals. The highest filled state itself is 76% N 2p, 21% Sr 4d and 1% Cl 3p. The d shell of Sr is wide enough to take in part of its neighbours' states, so its share can be too high.", "States within 0.3 eV of the conduction-band bottom: 81% Sr 4d, 3% N 2p and 15% in other orbitals. The lowest empty state itself is 78% Sr 4d, 2% N 2p and 20% in other orbitals.", "The analysis covers only Sr 4d, N 2p, H 1s and Cl 3p, so any other shell, such as the s of Sr, counts among the other orbitals, however large its part."]}], "run_times": {"this_property": ["Our DFT code, r²SCAN single point with density of states, 2 runs (12 atoms, 192 k-points, 867-point k-mesh for the density of states): 7 to 8 s each on 16 vCPUs (AMD EPYC).", "Of these, the runs added for the analysis of the shells (methods run: r²SCAN) used 1.9 vCPU-minutes.", "Of these, the runs added for the analysis of the band edges (methods run: r²SCAN) used 2.1 vCPU-minutes.", "A calculation may also rest on runs that weren't added for it."]}}